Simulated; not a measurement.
{"formula": "Li6CuB4O10", "space_group": "P-1", "property": "effective masses", "method": {"name": "r²SCAN without spin–orbit coupling or phonons, as the bare bands' conductivity masses, averaged over each edge's carriers at 300 K", "program": "The DFT code and BoltzTraP2 26.3.1"}, "notes": ["A carrier's mass is the harmonic mean over directions.", "The distance to the next band is the least at one k-point, among the states within 0.1 eV of the edge.", "A density-of-states mass is that of one band with both spins which would hold as many carriers.", "The moments are held in their order, which a real crystal may have lost at 300 K. Another order, even of nearly the same energy, can halve or double a heavy mass.", "Values are capped at 50 mₑ. A heavier mass is only rough, and the interpolation's noise can make it far too light.", "Coordinates of k are in the reciprocal axes of the conventional cell.", "The remaining notes are on the crystal's structure and ground state.", "r²SCAN can choose the wrong magnetic order, or give one to a crystal that really has none."], "caution": "Some of these results are doubtful; see the notes after them.", "structure": {"cell": {"a": 4.818, "b": 9.211, "c": 13.871, "alpha": 104.11, "beta": 96.32, "gamma": 94.51}, "sites": [["Li", "2i", 0.0462, 0.8043, 0.815], ["Li", "2i", 0.0648, 0.3784, 0.0323], ["Li", "2i", 0.0889, 0.0807, 0.8111], ["Li", "2i", 0.2116, 0.9398, 0.6318], ["Li", "2i", 0.3298, 0.1412, 0.4877], ["Li", "2i", 0.3685, 0.4326, 0.9135], ["Li", "2i", 0.3815, 0.1727, 0.3119], ["Li", "2i", 0.4419, 0.5715, 0.6041], ["Li", "2i", 0.4921, 0.4044, 0.197], ["Cu", "1a", 0, 0, 0], ["Cu", "2i", 0.2993, 0.3165, 0.6697], ["B", "2i", 0.0807, 0.4514, 0.3322], ["B", "2i", 0.1749, 0.6851, 0.4804], ["B", "2i", 0.2019, 0.6583, 0.1833], ["B", "2i", 0.2755, 0.894, 0.3313], ["B", "2i", 0.4129, 0.7744, 0.995], ["B", "2i", 0.4602, 0.9989, 0.1477], ["O", "2i", 0.0278, 0.5881, 0.0999], ["O", "2i", 0.057, 0.2541, 0.5463], ["O", "2i", 0.1159, 0.7848, 0.249], ["O", "2i", 0.1616, 0.8062, 0.9531], ["O", "2i", 0.1626, 0.0246, 0.3574], ["O", "2i", 0.1876, 0.5255, 0.6963], ["O", "2i", 0.1903, 0.0324, 0.1335], ["O", "2i", 0.22, 0.3415, 0.2812], ["O", "2i", 0.2387, 0.5442, 0.422], ["O", "2i", 0.3515, 0.9255, 0.773], ["O", "2i", 0.3613, 0.7505, 0.563], ["O", "2i", 0.4395, 0.1232, 0.9178], ["O", "2i", 0.4601, 0.615, 0.206], ["O", "2i", 0.4683, 0.1284, 0.6256], ["O", "2i", 0.4713, 0.3535, 0.0423]], "relaxed_in": "r²SCAN", "starting_structure": "a calculated one from the Materials Project"}, "values": {"electron_mass_mₑ": "over 50", "electron_masses_by_direction_mₑ": {"at 20° from b": "over 50", "at 21° from the normal to the bc plane": "over 50", "at 2° from the normal to the ab plane": "over 50"}, "electron_density_of_states_mass_mₑ": 14, "effective_density_of_conduction_states_at_300_K_per_cm3": 1.3e+21, "conduction_bottom_at": "Γ", "distance_to_the_next_conduction_band_of_its_spin_eV": 0.3, "distance_to_the_conduction_bottom_of_the_other_spin_eV": 2.8, "hole_mass_mₑ": "over 50", "hole_masses_by_direction_mₑ": {"at 16° from [1−10]": 22, "at 27° from [110]": "over 50", "at 9° from c": "over 50"}, "hole_density_of_states_mass_mₑ": 10, "effective_density_of_valence_states_at_300_K_per_cm3": 8.2e+20, "valence_top_at": "zone-boundary point k = (0, 0.5, −0.5)", "distance_to_the_next_valence_band_of_its_spin_eV": 0.0, "distance_to_the_valence_top_of_the_other_spin_eV": 0.7}, "ground_state": {"method": "r²SCAN", "program": "dft", "energy_above_hull_meV_per_atom": 13, "magnetic_order": "ferromagnetic", "kind_of_order_is_decided_in_this_method": false}, "notes_on_the_results": {"notes": ["Electrons, whose edge lies at Γ: 570 mₑ at 20° from b, 3000 at 21° from the normal to the bc plane and 27000 at 2° from the normal to the ab plane, with a harmonic mean of 1400. Their density-of-states mass, that of one band with both spins which would hold as many carriers as all their valleys do, is 14.1 mₑ. At the edge's own wavevector, the next band of its spin lies 0.33 eV higher. Among the states within 0.1 eV of the edge, that vertical distance falls to about 0.30 eV. The other spin's edge lies about 2.80 eV higher.", "Holes, whose edge lies at the zone-boundary point k = (0, 0.5, −0.5): 21.8 mₑ at 16° from [1−10], 180 at 27° from [110] and 420 at 9° from c, with a harmonic mean of 56. Their density-of-states mass, that of one band with both spins which would hold as many carriers as all their valleys do, is 10.2 mₑ. At the edge's own wavevector, the next band of its spin lies 0.06 eV lower. Among the states within 0.1 eV of the edge, that vertical distance falls to zero. The other spin's edge lies about 0.70 eV lower.", "The gap of these bands, 1.64 eV, is well under HSE06's, 3.97, but HSE06 can overstate the gaps of such compounds, so either may be the nearer.", "A check of the slopes at some points suggests that the interpolation makes the holes about 13% too heavy.", "The remaining notes are on the crystal's structure and ground state.", "The magnetic order is undecided, since the lowest states are too close to rank with confidence.", "Without a U, the gap in r²SCAN of a compound with moments on an open d shell can be several times too narrow."], "on_the_method": {"known_error": "We have no test on magnets or on bands as narrow as its electrons' and holes', whose masses depend strongly on the functional, and whose real carriers often hop as small polarons."}}, "run_times": {"this_property": ["r²SCAN single point with band energies, 4 runs (63 atoms, 96 k-points, spin-polarised): from 94 s (bands at 55 k-points) to 5.9 min (bands at 320 k-points) on 16 vCPUs (AMD EPYC), summing to 14 min.", "BoltzTraP2, band interpolation and Boltzmann transport (63 atoms, 6 bands, 102 irreducible k-points): 3 s on 4 vCPUs (AMD EPYC).", "Together these used 3.8 vCPU-hours."]}}